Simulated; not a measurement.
{"material": "amorphous SiO₂/largely crystalline HfO₂ with an oxide layer of 75% Sr and 25% La", "family": "dipole layers between amorphous silica and largely crystalline hafnia", "design": {"dopant": "La", "codopant": "Sr", "share": 75}, "added_cations_1e14_per_cm2": {"La": 1.81, "Sr": 5.44}, "method": "Learned potentials made this structure. NEP89 quenched the two films, and PET-MAD relaxed them, and then, with every mass set to 25 u, melted the middle of the stack at 5000 K, held it at 3200 K for 4.5 ps, cooled it to 1400 K in 9 ps and then to 100 K, and relaxed it. r²SCAN at 500 eV (PAW, Γ point, dipole correction) then relaxed it for up to 12 steps, towards 0.12 eV/Å. Atoms tagged 0 stayed where the potentials put them, and those tagged 2 moved as one body. The undoped stacks' and crystalline oxides' values were calculated beforehand in the DFT code, with the same PAW files. A threshold shift is the vacuum step of a blank, which is the same stack with a layer of HfO₂, less this stack's.", "check_against_measurements": "This method missed its check: for six elements, differences between mean shifts were 0.32 V off, where 0.25 was allowed and predicting no change gives 0.44. That supports a large change's direction, and not its size. The other quantities are unchecked. Measured with Sr alone, in other stacks: the most negative of five caps of unknown dose (Kirsch et al., Applied Physics Letters, 2008), whose shifts were 0.25 to 0.6 V in size (Sivasubramani et al., VLSI Symposium 2007).", "limits": "There is no silicon channel, gate metal or fixed charge, and the layer was put at the interface by hand. The potentials have no explicit long-range electrostatics. PET-MAD's energies favour large dipoles more than r²SCAN's do, so it probably exaggerates differences between layers. The slab's free faces can set its gap. The melt's height is fixed by an assumed volume for each oxide, which the added thickness mostly repeats.", "note": "This is one small glass. Its step scatters from glass to glass by 0.6 to 1.2 V, depending on the layer, so only the mean of many is a prediction. A state's shares are as the DFT code divides it among the atoms, and another division would give other shares.", "zero_of_the_shifts": "The blank only adds HfO₂ to HfO₂, which should shift nothing, yet its vacuum step lies 0.26 ± 0.05 V from that of the stack with no layer, for an unknown cause. So the zero of these shifts is unsure by about that much, and those from the blank were mostly more negative than the measured ones.", "threshold_shift_of_all_cells_V": {"mean": -1.017, "standard_error": 0.077, "cells": 128, "mean_from_the_stack_with_no_layer": -0.752}, "r2SCAN": {"vacuum_step_hafnia_less_silica_eV": -0.967, "slab_gap_eV": 3.756, "highest_filled_state_shares": {"Si": 0.03, "O": 0.95, "Hf": 0.0, "La": 0.0, "Sr": 0.02}, "lowest_empty_state_shares": {"Si": 0.14, "O": 0.64, "Hf": 0.07, "La": 0.03, "Sr": 0.12}, "threshold_shift_V": -0.811, "largest_force_left_eV_per_angstrom": 0.039, "dopants": {"La": {"effective_coordination_number": 6.54, "oxygen_bond_angstrom": 2.536, "share_of_its_oxygens_on_Si": 0.13, "share_of_its_oxygens_on_Hf": 0.87}, "Sr": {"effective_coordination_number": 5.17, "oxygen_bond_angstrom": 2.484, "share_of_its_oxygens_on_Si": 0.64, "share_of_its_oxygens_on_Hf": 0.52}}, "Si_O_Si_bridges": 41, "oxygens_on_one_Si": 14, "O_O_bonds": 0}, "structure_from_the_learned_potentials": {"cell_angstrom": [10.5, 10.5, 29.0], "elements": "Si O O Si O O O O O O O O O O Si O O O O Si O Si O Si O O O Si O O Si O Si Si O O O O O Si O O Si Si Si Si Si O O O O O O Si Si O O O Si Si Si Si O O O O O O Si Si O O O O O Hf O O Hf Hf O O O Hf Hf O Hf O Hf O O Hf O O O O O O O O O O Hf Hf O Hf O Hf Hf Hf O O Hf O O O O O O O O Hf O O O O O O Hf O O Hf O Hf Hf O Hf O Hf Hf Hf O O O O La O Sr O O O La O Sr Sr Sr O O O Sr Sr", "tags": "01100000110010110111111101010010011001101110101111100110110000110000011012222112121222122211122222122121112111112111221112112121122211112221212211111111111111111", "positions_angstrom": [[5.218, 5.362, 7.926], [9.266, 8.577, 18.338], [7.822, 6.773, 8.894], [4.324, 3.213, 6.037], [1.137, 1.319, 5.853], [6.629, 0.207, 6.056], [0.399, 10.289, 8.007], [4.559, 6.758, 7.367], [2.051, 4.44, 9.831], [4.17, 0.058, 14.582], [2.836, 3.386, 5.395], [2.194, 7.564, 6.583], [1.424, 4.134, 12.412], [7.838, 1.337, 8.173], [1.682, 2.896, 9.357], [10.084, 6.337, 10.145], [4.456, 1.588, 6.166], [8.857, 9.031, 9.6], [5.54, 6.866, 13.339], [0.109, 8.578, 13.906], [5.256, 5.292, 9.527], [4.74, 9.585, 9.271], [4.476, 10.474, 10.642], [5.227, 4.4, 10.868], [0.028, 6.51, 5.435], [7.404, 7.474, 11.408], [10.154, 7.907, 7.588], [0.524, 7.356, 11.022], [5.563, 3.87, 5.161], [4.366, 4.037, 7.46], [4.7, 1.426, 13.92], [4.326, 9.26, 6.214], [7.028, 4.199, 5.863], [8.971, 5.609, 8.972], [7.325, 3.561, 14.574], [3.38, 8.829, 8.579], [7.637, 2.713, 6.071], [6.038, 8.633, 9.564], [3.794, 1.625, 12.499], [1.472, 2.885, 6.132], [1.899, 6.57, 11.433], [8.089, 5.879, 13.362], [6.784, 6.39, 12.481], [0.607, 7.782, 6.265], [2.289, 4.945, 11.362], [0.201, 0.11, 6.386], [8.26, 4.936, 14.728], [6.456, 4.925, 11.768], [0.889, 8.607, 10.045], [10.312, 7.911, 12.4], [5.318, 2.755, 10.666], [1.792, 2.91, 7.723], [9.182, 0.542, 6.074], [7.769, 2.1, 13.831], [7.538, 8.03, 9.862], [9.522, 5.233, 7.484], [8.542, 4.331, 9.786], [2.898, 1.951, 9.991], [10.381, 8.952, 8.82], [7.81, 1.194, 6.571], [5.103, 0.162, 6.607], [3.623, 8.076, 7.154], [0.395, 2.385, 10.171], [0.407, 10.176, 13.822], [5.194, 0.178, 8.215], [0.514, 9.245, 5.55], [6.644, 5.122, 7.158], [0.252, 3.848, 5.659], [9.777, 5.136, 5.897], [4.163, 1.586, 10.894], [3.88, 4.784, 11.706], [8.309, 4.967, 5.175], [10.421, 1.744, 19.76], [5.54, 8.462, 22.014], [5.541, 5.743, 21.83], [2.043, 6.998, 23.411], [2.042, 5.744, 21.83], [1.414, 7.778, 14.417], [8.533, 7.507, 16.793], [5.538, 1.742, 23.403], [6.844, 8.527, 16.506], [3.788, 0.449, 23.768], [7.35, 9.674, 20.15], [7.289, 9.58, 22.3], [0.29, 4.335, 22.317], [2.037, 3.217, 22.021], [5.064, 7.916, 16.996], [7.286, 2.889, 23.837], [9.036, 1.742, 23.406], [9.039, 3.22, 22.025], [6.286, 1.457, 13.469], [1.844, 2.704, 19.731], [4.056, 9.505, 17.752], [7.288, 8.144, 23.834], [2.033, 0.494, 21.816], [9.043, 5.748, 21.836], [9.036, 0.495, 21.817], [2.041, 8.464, 22.013], [3.666, 7.418, 15.656], [0.287, 2.889, 23.839], [5.538, 0.491, 21.816], [9.122, 0.532, 17.493], [3.789, 4.332, 22.31], [9.114, 0.005, 19.437], [1.342, 10.062, 16.906], [6.291, 5.713, 18.934], [3.791, 8.146, 23.832], [2.101, 9.515, 18.87], [0.416, 3.999, 16.45], [10.214, 0.32, 15.861], [5.299, 5.95, 17.223], [0.312, 4.329, 20.163], [5.54, 6.996, 23.412], [1.879, 7.58, 18.267], [5.594, 7.7, 19.023], [3.628, 9.454, 20.258], [7.286, 0.448, 23.773], [3.793, 5.701, 23.785], [5.403, 1.029, 18.659], [9.785, 4.428, 14.729], [7.763, 1.773, 19.53], [3.79, 9.58, 22.296], [7.236, 4.235, 20.245], [1.765, 3.331, 17.866], [7.29, 5.701, 23.79], [4.373, 2.588, 14.996], [9.04, 8.467, 22.022], [0.389, 9.46, 20.079], [9.106, 3.276, 19.586], [5.54, 3.216, 22.018], [0.298, 5.701, 23.793], [2.036, 1.742, 23.404], [8.745, 2.324, 12.58], [5.697, 2.63, 19.817], [5.413, 9.685, 19.492], [2.068, 5.119, 15.849], [0.291, 9.582, 22.298], [0.285, 0.447, 23.773], [9.042, 6.999, 23.418], [1.717, 6.983, 16.292], [7.289, 4.334, 22.315], [10.411, 6.226, 16.983], [3.787, 2.89, 23.834], [0.294, 8.145, 23.832], [0.77, 2.043, 15.613], [3.05, 1.311, 16.69], [5.884, 3.73, 18.24], [7.25, 2.041, 16.976], [8.486, 1.21, 14.972], [7.728, 5.836, 15.9], [2.484, 1.019, 18.916], [10.289, 6.884, 19.532], [8.088, 6.272, 18.544], [0.974, 1.781, 12.668], [9.593, 4.543, 11.943], [8.475, 1.964, 10.097], [9.302, 3.564, 17.643], [3.794, 3.379, 20.184], [9.561, 8.561, 15.195], [3.695, 8.446, 13.495], [4.553, 5.036, 15.112]]}, "structure_after_r2SCAN": {"cell_angstrom": [10.5, 10.5, 29.0], "elements": "Si O O Si O O O O O O O O O O Si O O O O Si O Si O Si O O O Si O O Si O Si Si O O O O O Si O O Si Si Si Si Si O O O O O O Si Si O O O Si Si Si Si O O O O O O Si Si O O O O O Hf O O Hf Hf O O O Hf Hf O Hf O Hf O O Hf O O O O O O O O O O Hf Hf O Hf O Hf Hf Hf O O Hf O O O O O O O O Hf O O O O O O Hf O O Hf O Hf Hf O Hf O Hf Hf Hf O O O O La O Sr O O O La O Sr Sr Sr O O O Sr Sr", "tags": "01100000110010110111111101010010011001101110101111100110110000110000011012222112121222122211122222122121112111112111221112112121122211112221212211111111111111111", "positions_angstrom": [[5.218, 5.362, 7.926], [9.54, 8.441, 18.103], [7.869, 6.775, 8.87], [4.324, 3.213, 6.037], [1.137, 1.319, 5.853], [6.629, 0.207, 6.056], [0.399, 10.289, 8.007], [4.559, 6.758, 7.367], [2.254, 4.421, 9.791], [4.423, -0.081, 14.327], [2.836, 3.386, 5.395], [2.194, 7.564, 6.583], [1.624, 4.122, 12.377], [7.838, 1.337, 8.173], [1.77, 2.908, 9.349], [10.19, 6.278, 10.037], [4.456, 1.588, 6.166], [8.878, 9.038, 9.602], [5.747, 6.745, 13.329], [0.317, 8.451, 13.744], [5.316, 5.325, 9.516], [4.762, 9.565, 9.26], [4.526, 10.455, 10.626], [5.346, 4.382, 10.822], [0.028, 6.51, 5.435], [7.492, 7.433, 11.374], [10.154, 7.907, 7.588], [0.631, 7.286, 10.914], [5.563, 3.87, 5.161], [4.366, 4.037, 7.46], [4.966, 1.311, 13.745], [4.326, 9.26, 6.214], [7.028, 4.199, 5.863], [8.994, 5.595, 8.966], [7.565, 3.396, 14.416], [3.38, 8.829, 8.579], [7.637, 2.713, 6.071], [6.066, 8.616, 9.554], [3.964, 1.675, 12.432], [1.472, 2.885, 6.132], [2.041, 6.553, 11.303], [8.296, 5.753, 13.24], [6.965, 6.29, 12.43], [0.607, 7.782, 6.265], [2.464, 4.938, 11.322], [0.201, 0.11, 6.386], [8.49, 4.772, 14.578], [6.604, 4.843, 11.701], [0.936, 8.582, 9.984], [10.4, 7.768, 12.291], [5.376, 2.755, 10.53], [1.792, 2.91, 7.723], [9.182, 0.542, 6.074], [8.002, 1.95, 13.655], [7.574, 8.016, 9.846], [9.522, 5.233, 7.484], [8.557, 4.319, 9.77], [2.943, 1.89, 9.949], [10.381, 8.952, 8.82], [7.81, 1.194, 6.571], [5.103, 0.162, 6.607], [3.623, 8.076, 7.154], [0.469, 2.486, 10.175], [0.658, 10.033, 13.617], [5.194, 0.178, 8.215], [0.514, 9.245, 5.55], [6.644, 5.122, 7.158], [0.252, 3.848, 5.659], [9.777, 5.136, 5.897], [4.246, 1.581, 10.821], [4.044, 4.805, 11.706], [8.309, 4.967, 5.175], [10.707, 1.595, 19.502], [5.836, 8.295, 21.731], [5.837, 5.576, 21.547], [2.339, 6.83, 23.128], [2.338, 5.577, 21.547], [1.616, 7.62, 14.214], [8.79, 7.352, 16.599], [5.834, 1.575, 23.12], [7.116, 8.375, 16.256], [4.084, 0.282, 23.485], [7.636, 9.517, 19.88], [7.585, 9.413, 22.017], [0.586, 4.168, 22.034], [2.333, 3.05, 21.738], [5.333, 7.77, 16.741], [7.582, 2.722, 23.554], [9.333, 1.575, 23.122], [9.336, 3.053, 21.741], [6.526, 1.341, 13.204], [2.124, 2.549, 19.468], [4.328, 9.37, 17.488], [7.585, 7.977, 23.55], [2.329, 0.326, 21.533], [9.34, 5.581, 21.553], [9.332, 0.328, 21.534], [2.338, 8.297, 21.73], [3.877, 7.289, 15.453], [0.583, 2.722, 23.556], [5.834, 0.324, 21.532], [9.387, 0.41, 17.267], [4.085, 4.165, 22.027], [9.395, -0.141, 19.193], [1.601, 9.915, 16.685], [6.544, 5.578, 18.707], [4.087, 7.978, 23.549], [2.388, 9.355, 18.641], [0.684, 3.846, 16.212], [10.473, 0.168, 15.657], [5.522, 5.813, 17.01], [0.597, 4.176, 19.879], [5.836, 6.829, 23.129], [2.131, 7.423, 18.053], [5.873, 7.573, 18.756], [3.93, 9.277, 19.987], [7.582, 0.28, 23.489], [4.089, 5.533, 23.502], [5.676, 0.901, 18.371], [10.018, 4.278, 14.517], [8.036, 1.621, 19.281], [4.087, 9.413, 22.013], [7.525, 4.078, 19.968], [2.046, 3.129, 17.59], [7.587, 5.534, 23.507], [4.744, 2.412, 14.907], [9.337, 8.3, 21.739], [0.679, 9.308, 19.826], [9.384, 3.118, 19.325], [5.836, 3.049, 21.735], [0.594, 5.534, 23.51], [2.332, 1.575, 23.121], [9.012, 2.226, 12.452], [5.973, 2.493, 19.545], [5.706, 9.554, 19.222], [2.324, 4.978, 15.642], [0.588, 9.415, 22.015], [0.581, 0.28, 23.49], [9.339, 6.832, 23.135], [1.956, 6.84, 16.085], [7.585, 4.167, 22.032], [10.654, 6.067, 16.755], [4.084, 2.723, 23.55], [0.591, 7.978, 23.549], [1.019, 1.898, 15.334], [3.334, 1.136, 16.479], [6.161, 3.598, 17.98], [7.489, 1.887, 16.746], [8.704, 1.013, 14.759], [7.974, 5.646, 15.772], [2.784, 0.86, 18.701], [10.558, 6.738, 19.323], [8.346, 6.156, 18.354], [1.141, 1.758, 12.668], [9.821, 4.452, 11.821], [8.593, 1.932, 10.064], [9.572, 3.399, 17.386], [4.078, 3.255, 19.912], [9.799, 8.463, 15.039], [3.891, 8.304, 13.303], [4.766, 4.872, 14.934]]}, "run_times": ["melt and quench of 2 cells with the learned potential PET-MAD, 64 runs (161 atoms): 2,054 to 5,359 s each on 4 vCPUs (AMD EPYC, Intel Xeon).", "r²SCAN relaxation, 128 runs (161 atoms): 134 to 1,491 s each on 16 vCPUs (AMD EPYC, Intel Xeon).", "HSE06 single point, 4 runs (161 atoms): 350 to 534 s each on 16 vCPUs (AMD EPYC)."]}